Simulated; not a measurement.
{"formula": "HfCrP", "space_group": "Pnma", "property": "dilute substitutional solute", "of": {"solute": "Zr"}, "method": {"name": "r²SCAN supercell, relaxed in a fixed cell and corrected for its strain", "program": "dft", "known_error": "In pure non-magnetic metals, plain r²SCAN missed 22 measured heats of solution by 0.13 eV on average and up to 0.5, 32 changes of volume by 0.6 Å³ and up to 3.8, with transition metals' the worst, and 18 bindings with a vacancy by 0.07 eV and up to 0.2, and all three heats at saturation were 0.3 to 0.7 eV too high; no compound was checked; no magnet was checked in this functional."}, "notes": ["One atom of Zr took the place of one of Hf or Cr or P in an antiferromagnetic supercell of 48 atoms that repeats every 9.7 Å, and the atoms were relaxed in the fixed cell. Each of three unlike sites was calculated.", "The values leave out spin–orbit coupling.", "The remaining notes are on the crystal's structure and ground state.", "r²SCAN puts the magnetic metals Cr, Fe and Co too low in energy beside many of their compounds, so one that has been made can seem unstable, most of all where that element is among its competing phases.", "r²SCAN can give a metal moments that are too large, or that the real one lacks, and can choose the wrong order."], "structure": {"cell": {"a": 6.36, "b": 3.693, "c": 7.58}, "sites": [["Hf", "4c", 0.0289, 0.25, 0.173], ["Cr", "4c", 0.1379, 0.25, 0.5568], ["P", "4c", 0.2665, 0.25, 0.865]], "relaxed_in": "r²SCAN", "starting_structure": "a calculated one from the Materials Cloud three-dimensional crystals database, as copied in the data set Massive Atomic Diversity"}, "values": {"replaces": "Hf", "heat_of_solution_from_its_element_eV": -1.85, "chemical_potential_of_the_replaced_atom_for_that_heat_from_its_element_eV": -1.66, "heat_of_solution_at_saturation_eV": 0.06, "change_of_volume_Å3_per_solute_atom": 1.6, "solute_moment_μB": 0.1}, "ground_state": {"method": "r²SCAN", "program": "dft", "energy_above_hull_meV_per_atom": 11, "magnetic_order": "antiferromagnetic"}, "notes_on_the_results": {"notes": ["Its heat of solution on Hf is −1.85 eV, counted from ω-Zr (space group P6/mmm, lower in r²SCAN than its usual form), so dissolving it gives off heat. That is for the growth of the host that favours the solute most, with a chemical potential, counted from the element at 0 K, of −1.66 eV for Hf, in equilibrium with elemental Cr, solid HfP from the Materials Project and solid Cr₂P from the Materials Project. The heat would be 0.64 eV on Cr and 3.88 eV on P, in the growth that favours each. So those differences needn't be site preferences. The Zr prefers the site of Hf to that of Cr by 2.49 eV where the host is grown poorest in Hf or Cr, and the site of Hf to that of Cr by 1.39 eV where it is poorest in P. At saturation the heat on Hf is 0.06 eV, with chemical potentials, counted from the elements at 0 K, of −0.81 eV for Zr and −0.55 eV for Hf, in equilibrium with solid HfP from the Materials Project and solid HfZrP₂ from OQMD. That heat depends on how stable solid HfZrP₂ really is, for which only a predicted structure was used. The higher the heat at saturation, the less dissolves.", "With the Zr on Hf, relaxing moves the nearest atoms: 5 P by 0.01 Å outwards; 6 Cr by 0.01 Å outwards. The Zr stays on the site, and as nearest neighbours has 5 P at 2.66 to 2.79 Å and 6 Cr at 2.96 to 3.04 Å. By the cell's stress and the host's bulk modulus, each atom of Zr would swell the crystal by 1.6 Å³, or 11% of a mean atom's volume. The Zr has a moment of 0.10 μB. A real solute's may fluctuate or be screened, which this calculation can't show, and its size and heat depend on it.", "On Cr the Zr would change the volume by +10.0 Å³, has a moment of 0.22 μB, and has 4 P at 2.55 to 2.60 Å, 2 Cr at 2.72 Å and 4 Hf at 2.99 Å. On P it would change the volume by +14.9 Å³, has next to no moment, and has 4 Cr at 2.48 to 2.75 Å and 5 Hf at 2.81 to 2.84 Å.", "No site between the atoms was calculated. Each cell was relaxed again after the Zr had been pushed 0.3 Å off its place, so that no symmetry could hold it. That gained no more than 0.02 eV. A lower form may still have been missed. Zero-point motion and the entropy of vibrations are left out."]}, "run_times": {"this_property": ["Choice of a supercell: 2 s on 16 vCPUs (AMD EPYC).", "r²SCAN single point, 12 runs (spin-polarised): from 37 s (12 atoms, 864 k-points) to 6.8 min (48 atoms, 6×6×6 k-mesh) on 16 vCPUs (AMD EPYC), summing to 25 min.", "r²SCAN relaxation in a fixed cell, 9 runs (48 atoms, 3×3×3 k-mesh, spin-polarised): from 77 s (3 steps) to 4.1 min (6 steps) on 16 vCPUs, summing to 19 min.", "Together these used 12 vCPU-hours.", "Its runs, timed or not, include those on the perfect crystal, but not any shared ones behind its elements' energies and its competing phases."]}}